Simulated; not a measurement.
{"material": "amorphous SiO₂/largely crystalline HfO₂ with an oxide layer of 50% Ce and 50% Zr", "family": "dipole layers between amorphous silica and largely crystalline hafnia", "design": {"dopant": "Ce", "codopant": "Zr", "share": 50}, "added_cations_1e14_per_cm2": {"Ce": 3.63, "Zr": 3.63}, "method": "Learned potentials made this structure. NEP89 quenched the two films, and PET-MAD relaxed them, and then, with every mass set to 25 u, melted the middle of the stack at 5000 K, held it at 3200 K for 4.5 ps, cooled it to 1400 K in 9 ps and then to 100 K, and relaxed it. r²SCAN at 500 eV (PAW, Γ point, dipole correction) then relaxed it for up to 12 steps, towards 0.12 eV/Å. Atoms tagged 0 stayed where the potentials put them, and those tagged 2 moved as one body. The undoped stacks' and crystalline oxides' values were calculated beforehand in the DFT code, with the same PAW files. A threshold shift is the vacuum step of a blank, which is the same stack with a layer of HfO₂, less this stack's.", "check_against_measurements": "This method missed its check: for six elements, differences between mean shifts were 0.32 V off, where 0.25 was allowed and predicting no change gives 0.44. That supports a large change's direction, and not its size. The other quantities are unchecked. No measured shift was compared for Ce. No measured shift was compared for Zr.", "limits": "There is no silicon channel, gate metal or fixed charge, and the layer was put at the interface by hand. The potentials have no explicit long-range electrostatics. PET-MAD's energies favour large dipoles more than r²SCAN's do, so it probably exaggerates differences between layers. The slab's free faces can set its gap. The melt's height is fixed by an assumed volume for each oxide, which the added thickness mostly repeats.", "note": "This is one small glass. Its step scatters from glass to glass by 0.6 to 1.2 V, depending on the layer, so only the mean of many is a prediction. A state's shares are as the DFT code divides it among the atoms, and another division would give other shares.", "zero_of_the_shifts": "The blank only adds HfO₂ to HfO₂, which should shift nothing, yet its vacuum step lies 0.26 ± 0.05 V from that of the stack with no layer, for an unknown cause. So the zero of these shifts is unsure by about that much, and those from the blank were mostly more negative than the measured ones.", "threshold_shift_of_all_cells_V": {"mean": -0.404, "standard_error": 0.06, "cells": 124, "mean_from_the_stack_with_no_layer": -0.144}, "r2SCAN": {"vacuum_step_hafnia_less_silica_eV": -1.502, "slab_gap_eV": 1.456, "highest_filled_state_shares": {"O": 0.95, "Si": 0.01, "Hf": 0.01, "Zr": 0.03, "Ce": 0.0}, "lowest_empty_state_shares": {"O": 0.04, "Si": 0.0, "Hf": 0.0, "Zr": 0.0, "Ce": 0.96}, "threshold_shift_V": 0.504, "largest_force_left_eV_per_angstrom": 0.059, "dopants": {"Ce": {"effective_coordination_number": 4.55, "oxygen_bond_angstrom": 2.194, "share_of_its_oxygens_on_Si": 0.29, "share_of_its_oxygens_on_Hf": 0.59}, "Zr": {"effective_coordination_number": 4.95, "oxygen_bond_angstrom": 2.063, "share_of_its_oxygens_on_Si": 0.28, "share_of_its_oxygens_on_Hf": 0.67}}, "Si_O_Si_bridges": 41, "oxygens_on_one_Si": 14, "O_O_bonds": 0}, "structure_from_the_learned_potentials": {"cell_angstrom": [10.5, 10.5, 30.0], "elements": "O O Si Si Si Si O Si O O O Si O O O O O O O O Si Si Si Si O O O O O O O Si O O O O O O Si O Si O O O Si Si Si Si O O Si Si Si O O O Si O O O O O O Si Si Si O O O O O O Hf O O O Hf O Hf O O Hf Hf O Hf O O O O Hf O Hf Hf O O O O O O O O O O O O O O O O Hf O O Hf Hf O Hf O O O O Hf Hf Hf O Hf Hf Hf Hf O O O O O O Hf O O O O Hf Hf O O Hf Zr O O O O O O O O O Zr O Zr Zr O O O O Ce Ce Ce O Ce O", "tags": "010000111110011101010010010000100010011011011011111011111011000100110000112111222221222122211122112221212111111212222112121212211211222112112121111111111111111111111111", "positions_angstrom": [[1.488, 1.186, 7.236], [3.761, 1.284, 10.4], [5.208, 3.607, 6.58], [2.001, 6.512, 8.801], [0.108, 1.765, 7.931], [2.524, 10.424, 7.01], [0.007, 3.44, 11.51], [8.184, 0.627, 12.262], [4.18, 1.854, 12.791], [3.184, 9.948, 12.241], [5.995, 3.581, 13.332], [10.142, 4.735, 8.231], [2.964, 9.984, 8.529], [9.62, 8.169, 10.265], [4.762, 9.109, 10.008], [7.938, 0.43, 13.832], [0.076, 7.246, 5.437], [0.618, 8.225, 12.498], [6.92, 10.474, 6.449], [4.966, 7.698, 12.208], [5.449, 0.636, 6.783], [6.545, 5.991, 6.722], [4.507, 2.972, 13.898], [3.738, 6.014, 6.445], [5.057, 3.62, 8.197], [6.148, 3.787, 10.497], [7.717, 6.801, 5.966], [5.443, 2.107, 6.104], [2.614, 6.814, 5.613], [1.752, 9.341, 6.079], [1.728, 7.187, 10.274], [5.653, 4.68, 9.26], [9.348, 0.839, 7.422], [1.266, 7.563, 7.805], [6.96, 7.669, 10.36], [9.539, 5.99, 7.41], [3.376, 6.123, 8.03], [0.678, 8.622, 19.051], [9.478, 4.623, 11.146], [9.103, 8.836, 6.552], [5.328, 7.631, 10.623], [0.253, 1.68, 9.551], [10.342, 3.314, 7.45], [9.752, 0.94, 11.945], [6.827, 3.413, 11.915], [9.23, 7.217, 6.366], [3.178, 1.0, 11.904], [6.053, 6.664, 16.237], [4.913, 6.036, 10.156], [9.162, 4.531, 9.543], [0.29, 1.886, 11.174], [4.172, 0.146, 9.408], [0.593, 1.599, 17.365], [7.316, 1.9, 11.738], [10.248, 5.973, 11.577], [7.226, 6.236, 15.121], [0.314, 7.456, 11.128], [7.96, 9.428, 8.646], [1.699, 1.615, 11.875], [7.829, 9.888, 11.298], [6.523, 4.466, 6.154], [3.907, 4.44, 6.017], [3.986, 0.092, 6.263], [8.096, 8.795, 10.141], [1.427, 7.761, 6.188], [8.323, 10.082, 7.22], [8.131, 4.411, 12.068], [10.25, 4.496, 14.376], [5.176, 6.732, 6.255], [1.083, 5.178, 8.841], [6.45, 5.825, 8.373], [5.37, 0.556, 8.402], [7.631, 1.949, 20.372], [0.532, 5.694, 18.869], [7.564, 4.319, 22.741], [7.309, 8.741, 19.605], [4.116, 2.079, 20.397], [9.428, 8.172, 20.734], [7.564, 8.1, 24.12], [0.569, 6.853, 22.538], [4.064, 4.324, 22.75], [5.815, 5.435, 23.024], [4.062, 8.103, 24.126], [7.603, 3.326, 18.729], [5.814, 0.191, 23.032], [0.564, 4.324, 22.75], [9.314, 1.554, 24.513], [2.218, 2.963, 20.254], [2.313, 1.559, 24.52], [4.064, 2.855, 24.144], [5.814, 1.556, 24.51], [0.647, 7.045, 20.413], [7.736, 7.051, 20.513], [2.323, 5.66, 20.886], [2.314, 9.251, 24.557], [2.314, 4.003, 24.563], [4.451, 2.238, 15.322], [0.674, 7.542, 16.107], [9.31, 3.999, 24.562], [0.567, 9.578, 22.74], [4.056, 1.606, 22.557], [4.453, 8.705, 19.609], [2.313, 6.808, 24.504], [7.537, 2.466, 15.851], [7.563, 1.601, 22.555], [2.223, 0.465, 20.919], [4.247, 3.601, 18.843], [5.746, 5.965, 20.656], [5.798, 5.322, 17.137], [6.067, 4.554, 18.981], [9.435, 3.044, 20.453], [4.052, 6.854, 22.54], [9.312, 9.64, 19.306], [0.566, 8.101, 24.125], [5.816, 9.247, 24.552], [2.314, 0.197, 23.038], [7.564, 9.574, 22.734], [9.019, 9.17, 17.399], [7.726, 5.872, 18.954], [4.062, 9.578, 22.74], [2.494, 9.638, 19.327], [0.564, 2.854, 24.145], [3.799, 0.455, 16.096], [9.315, 6.804, 24.492], [0.574, 1.857, 20.48], [9.314, 5.435, 23.024], [2.314, 5.441, 23.029], [3.862, 6.937, 20.4], [5.868, 0.582, 20.798], [5.817, 4.001, 24.563], [5.917, 3.112, 20.621], [3.964, 0.722, 18.959], [5.812, 6.807, 24.491], [0.566, 1.606, 22.558], [7.564, 2.852, 24.141], [2.332, 8.209, 20.808], [9.355, 0.499, 20.916], [9.313, 9.244, 24.55], [9.359, 5.664, 20.867], [2.755, 7.316, 16.595], [9.316, 0.191, 23.033], [9.95, 1.128, 16.351], [7.562, 6.847, 22.536], [9.326, 4.555, 18.913], [5.853, 10.054, 18.938], [6.913, 7.837, 16.952], [9.215, 8.678, 14.819], [4.611, 7.215, 15.705], [7.77, 0.639, 18.833], [0.264, 3.066, 18.128], [3.406, 4.16, 13.764], [2.269, 5.265, 16.322], [5.705, 0.166, 17.038], [2.986, 9.226, 17.34], [3.943, 8.694, 13.6], [4.881, 9.951, 14.704], [8.91, 7.467, 16.349], [0.739, 8.78, 14.45], [9.122, 5.295, 16.878], [2.122, 1.668, 16.877], [3.279, 6.498, 18.457], [0.536, 0.635, 18.775], [7.876, 0.342, 15.975], [8.184, 4.238, 15.204], [2.299, 4.361, 18.333], [2.253, 10.0, 14.871], [1.622, 5.165, 14.206], [2.443, 7.37, 14.35]]}, "structure_after_r2SCAN": {"cell_angstrom": [10.5, 10.5, 30.0], "elements": "O O Si Si Si Si O Si O O O Si O O O O O O O O Si Si Si Si O O O O O O O Si O O O O O O Si O Si O O O Si Si Si Si O O Si Si Si O O O Si O O O O O O Si Si Si O O O O O O Hf O O O Hf O Hf O O Hf Hf O Hf O O O O Hf O Hf Hf O O O O O O O O O O O O O O O O Hf O O Hf Hf O Hf O O O O Hf Hf Hf O Hf Hf Hf Hf O O O O O O Hf O O O O Hf Hf O O Hf Zr O O O O O O O O O Zr O Zr Zr O O O O Ce Ce Ce O Ce O", "tags": "010000111110011101010010010000100010011011011011111011111011000100110000112111222221222122211122112221212111111212222112121212211211222112112121111111111111111111111111", "positions_angstrom": [[1.488, 1.186, 7.236], [3.816, 1.323, 10.379], [5.208, 3.607, 6.58], [2.001, 6.512, 8.801], [0.108, 1.765, 7.931], [2.524, 10.424, 7.01], [0.101, 3.452, 11.46], [8.266, 0.649, 12.16], [4.251, 1.863, 12.797], [3.254, 9.969, 12.166], [6.138, 3.595, 13.22], [10.142, 4.735, 8.231], [2.964, 9.984, 8.529], [9.644, 8.138, 10.198], [4.782, 9.096, 9.975], [7.94, 0.57, 13.715], [0.076, 7.246, 5.437], [0.659, 8.303, 12.414], [6.92, 10.474, 6.449], [5.069, 7.704, 12.169], [5.449, 0.636, 6.783], [6.545, 5.991, 6.722], [4.661, 3.051, 13.802], [3.738, 6.014, 6.445], [5.057, 3.62, 8.197], [6.239, 3.812, 10.454], [7.717, 6.801, 5.966], [5.443, 2.107, 6.104], [2.614, 6.814, 5.613], [1.752, 9.341, 6.079], [1.771, 7.2, 10.266], [5.653, 4.68, 9.26], [9.348, 0.839, 7.422], [1.266, 7.563, 7.805], [6.99, 7.646, 10.318], [9.539, 5.99, 7.41], [3.376, 6.123, 8.03], [1.032, 8.826, 18.755], [9.579, 4.642, 11.123], [9.103, 8.836, 6.552], [5.359, 7.623, 10.574], [0.289, 1.67, 9.542], [10.342, 3.314, 7.45], [9.853, 0.924, 11.926], [6.959, 3.418, 11.824], [9.23, 7.217, 6.366], [3.252, 1.032, 11.886], [6.225, 6.908, 15.995], [4.91, 6.019, 10.15], [9.179, 4.548, 9.55], [0.371, 1.892, 11.15], [4.172, 0.146, 9.408], [0.881, 1.795, 17.094], [7.47, 1.928, 11.549], [10.332, 5.999, 11.557], [7.427, 6.513, 14.895], [0.349, 7.494, 11.08], [7.96, 9.428, 8.646], [1.773, 1.646, 11.87], [7.899, 9.856, 11.287], [6.523, 4.466, 6.154], [3.907, 4.44, 6.017], [3.986, 0.092, 6.263], [8.124, 8.769, 10.112], [1.427, 7.761, 6.188], [8.323, 10.082, 7.22], [8.248, 4.423, 12.064], [10.493, 4.656, 14.155], [5.176, 6.732, 6.255], [1.083, 5.178, 8.841], [6.45, 5.825, 8.373], [5.37, 0.556, 8.402], [7.962, 2.193, 20.074], [0.879, 5.864, 18.576], [7.913, 4.583, 22.447], [7.634, 9.002, 19.443], [4.439, 2.299, 20.083], [9.784, 8.379, 20.435], [7.914, 8.364, 23.826], [0.918, 7.117, 22.244], [4.414, 4.589, 22.456], [6.164, 5.7, 22.73], [4.412, 8.367, 23.832], [7.924, 3.567, 18.443], [6.164, 0.455, 22.738], [0.914, 4.588, 22.456], [9.663, 1.818, 24.218], [2.527, 3.196, 19.899], [2.663, 1.823, 24.226], [4.413, 3.119, 23.85], [6.164, 1.82, 24.216], [0.992, 7.238, 20.111], [8.073, 7.269, 20.221], [2.66, 5.889, 20.618], [2.664, 9.515, 24.263], [2.664, 4.267, 24.269], [4.721, 2.443, 15.27], [0.828, 7.8, 15.943], [9.66, 4.263, 24.268], [0.916, 9.842, 22.446], [4.406, 1.87, 22.263], [4.781, 8.917, 19.36], [2.662, 7.073, 24.209], [7.938, 2.706, 15.661], [7.912, 1.865, 22.261], [2.594, 0.734, 20.627], [4.581, 3.8, 18.556], [6.087, 6.19, 20.36], [6.015, 5.546, 16.87], [6.387, 4.779, 18.702], [9.771, 3.284, 20.143], [4.402, 7.118, 22.246], [9.663, 9.861, 19.06], [0.916, 8.365, 23.831], [6.166, 9.511, 24.258], [2.664, 0.461, 22.744], [7.914, 9.838, 22.44], [9.221, 9.326, 17.222], [8.056, 6.123, 18.627], [4.412, 9.842, 22.446], [2.828, 9.852, 19.092], [0.913, 3.118, 23.85], [4.077, 0.623, 15.968], [9.665, 7.068, 24.198], [0.894, 2.101, 20.209], [9.664, 5.699, 22.73], [2.663, 5.705, 22.735], [4.19, 7.142, 20.11], [6.182, 0.828, 20.504], [6.167, 4.265, 24.269], [6.245, 3.349, 20.329], [4.296, 0.941, 18.628], [6.162, 7.071, 24.196], [0.915, 1.87, 22.263], [7.914, 3.116, 23.846], [2.666, 8.423, 20.536], [9.693, 0.746, 20.637], [9.662, 9.508, 24.256], [9.695, 5.894, 20.562], [2.89, 7.533, 16.389], [9.665, 0.455, 22.739], [10.305, 1.207, 16.07], [7.912, 7.112, 22.242], [9.65, 4.785, 18.597], [6.189, 10.241, 18.697], [7.043, 8.088, 16.75], [9.372, 8.939, 14.653], [4.769, 7.419, 15.44], [8.103, 0.872, 18.55], [0.517, 3.283, 17.77], [3.576, 4.242, 13.602], [2.461, 5.488, 16.022], [6.061, 0.364, 16.802], [3.32, 9.412, 17.138], [4.147, 8.796, 13.535], [5.075, 10.144, 14.538], [9.057, 7.665, 16.131], [0.898, 9.03, 14.298], [9.381, 5.535, 16.56], [2.424, 1.925, 16.666], [3.536, 6.687, 18.18], [0.842, 0.86, 18.518], [8.149, 0.537, 15.831], [8.398, 4.477, 14.916], [2.623, 4.502, 17.963], [2.46, 10.152, 14.788], [1.833, 5.368, 13.9], [2.552, 7.549, 14.178]]}, "run_times": ["melt and quench of 2 cells with the learned potential PET-MAD, 64 runs (168 atoms): 3,961 to 6,236 s each on 4 vCPUs (AMD EPYC, Intel Xeon).", "r²SCAN relaxation, 126 runs (168 atoms): 419 to 7,261 s each on 16 vCPUs (AMD EPYC, Intel Xeon).", "HSE06 single point, 4 runs (168 atoms): 572 to 2,660 s each on 16 vCPUs (AMD EPYC, Intel Xeon).", "r²SCAN relaxation, with no result as it passed its time limit: 21,604 s on 16 vCPUs (AMD EPYC)."]}